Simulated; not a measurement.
{"formula": "ScGaCr2O6", "space_group": "R3", "property": "orbital make-up of the electronic states", "method": {"name": "r²SCAN+U (U = 1 eV on Cr), with Löwdin's projections of the states", "program": "our DFT code", "known_error": "In our tests on eleven compounds of Cr to Ni, VASP's U, which acts on other orbitals than our DFT code's, gave the d states 1 to 9 points more of the valence edge, in one made the lowest empty state another band's, and moved the d states' centre up by up to 0.4 eV and the anion's p down by up to 0.6 in the five where those were compared, while another choice of orbitals often changes a share by 10 to 60% of itself."}, "notes": ["Our DFT code projects the states on free atoms' orbitals, made orthogonal by Löwdin's method, and our own script averages over energy, so counts and shares are approximate.", "A shell's centre is the mean energy of the middle 80% of its filled states, over all its element's atoms, and its marks are the means around their 10% and 90% points. Its count includes its share of the bonds, so a formally empty shell has one too.", "What a shell has below the lowest energy that is counted, as in the 2s bands of N, O and F, is left out, so its count can be short.", "Energies are from the valence-band top, and states are counted down to −12 eV, or −17 for Ga 4s. A shell may have gaps between its marks, so its centre is a mean and needn't be a level. Weight in a distant band can pull a mark far out, and the centre too.", "The U lowers the filled states of the shell that it acts on and raises the empty ones, so these figures depend on its size.", "The shares of the highest filled and the lowest empty state are means over any states that are degenerate with them. Those within 0.3 eV can differ, since a flatter band nearby can outweigh that state.", "The rest of the states lies in shells that aren't named, such as most elements' outer s, or in no orbital, as between the atoms. Most metals' empty p shells aren't projected on, so their neighbours' counts and shares take in part of that weight.", "The d shell of Sc is wide enough to take in part of the neighbours' states, so its weight in the filled states can be too high.", "The remaining notes are on the crystal's structure and ground state.", "In our tests on oxides, the gap in r²SCAN with a U missed measured ones by 0.5 eV on average, and was about as often too wide as too narrow.", "r²SCAN+U can choose the wrong magnetic order, or give one to a crystal that really has none."], "structure": {"cell": {"a": 5.079, "c": 13.655}, "sites": [["Sc", "3a", 0, 0, 0], ["Ga", "3a", 0, 0, 0.4956], ["Cr", "3a", 0, 0, 0.291], ["Cr", "3a", 0, 0, 0.7926], ["O", "9b", 0.0033, 0.3103, 0.8868], ["O", "9b", 0.0204, 0.7155, 0.39]], "relaxed_in": "r²SCAN+U (U = 1 eV on Cr)", "starting_structure": "a calculated one from the Alexandria database"}, "values": {"filled_shells": {"Sc 3d": {"electrons_per_atom": 1.2, "centre_eV": -3.67, "lower_mark_eV": -5.7, "upper_mark_eV": -1.7}, "Ga 4s": {"electrons_per_atom": 0.5, "centre_eV": -6.32, "lower_mark_eV": -7.1, "upper_mark_eV": -2.2}, "Ga 4p": {"electrons_per_atom": 0.7, "centre_eV": -4.63, "lower_mark_eV": -5.7, "upper_mark_eV": -2.0}, "Cr 3d": {"electrons_per_atom": 4.1, "centre_eV": -2.2, "lower_mark_eV": -5.2, "upper_mark_eV": -0.2}, "O 2p": {"electrons_per_atom": 5.0, "centre_eV": -3.36, "lower_mark_eV": -5.6, "upper_mark_eV": -1.4}}, "shares_within_0.3_eV_of_the_valence_band_top_percent": {"Cr 3d": 59, "O 2p": 36, "Sc 3d": 1, "Ga 4p": 1, "the rest": 3}, "shares_within_0.3_eV_of_the_conduction_band_bottom_percent": {"Cr 3d": 72, "O 2p": 14, "Sc 3d": 2, "Ga 4p": 1, "the rest": 11}, "shares_of_the_highest_filled_state_percent": {"Cr 3d": 55, "O 2p": 41, "Sc 3d": 1, "the rest": 3}, "shares_of_the_lowest_empty_state_percent": {"Cr 3d": 75, "O 2p": 11, "Sc 3d": 1, "Ga 4p": 1, "the rest": 12}, "other_spins_edge_below_the_valence_band_top_eV": 1.35, "other_spins_edge_above_the_conduction_band_bottom_eV": 0.52, "top_and_bottom_have_opposite_spins": false}, "ground_state": {"method": "r²SCAN+U", "program": "our DFT code", "energy_above_hull_meV_per_atom": 38, "magnetic_order": "ferromagnetic"}, "run_times": {"this_property": ["Our DFT code, r²SCAN+U single point with density of states (10 atoms, 6×6×6 k-mesh, 13×13×13 k-mesh for the density of states, spin-polarised): 38 s on 16 vCPUs (AMD EPYC)."]}}